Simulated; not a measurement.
{"formula": "Zr6Fe2Pt", "space_group": "Immm", "property": "magnetocrystalline anisotropy and orbital moments", "method": {"name": "r²SCAN with spin–orbit coupling, in the projected form, by second variation, summed by tetrahedra", "program": "dft", "known_error": "On 20 ferromagnetic metals in our tests, given their measured structures and orders, it had the measured easy direction for 16 and the anisotropy constant within a factor of two for 10, but another order can reverse its sign. r²SCAN has no unique form for spins that can tilt. On 60 random magnets with small cells, in the DFT code but with smearing, older PAW data and coarser k-meshes, the spin–orbit part in its multicollinear form, which we trust less, differed from the projected form's by a median of 21%, and had the other sign for 6. In the projected form, second variation came within 10% of self-consistent runs for 56 of the 58 of those that had both."}, "notes": ["These values belong to the calculated collinear order, which may well not be the real one, and another order would have others.", "With so heavy an element, second variation can be a third off a self-consistent result.", "The anisotropy is for 0 K, and includes the dipolar energy. We haven't tested the orbital moments against measurements.", "An element's sites are numbered as they come in the structure.", "The remaining notes are on the crystal's structure and ground state.", "r²SCAN puts the magnetic metals Cr, Fe and Co too low in energy beside many of their compounds, so one that has been made can seem unstable, most of all where that element is among its competing phases.", "r²SCAN can give a metal moments that are too large, or that the real one lacks, and can choose the wrong order."], "caution": "The crystal's structure or ground state is in some doubt; see the notes after the results.", "structure": {"cell": {"a": 8.699, "b": 8.736, "c": 9.174}, "sites": [["Zr", "8l", 0, 0.3052, 0.2456], ["Zr", "8m", 0.1916, 0, 0.1728], ["Zr", "8n", 0.2763, 0.312, 0], ["Fe", "4g", 0, 0.1612, 0], ["Fe", "4i", 0, 0, 0.3853], ["Pt", "2b", 0, 0.5, 0.5], ["Pt", "2d", 0.5, 0, 0.5]], "relaxed_in": "r²SCAN", "starting_structure": "a calculated one from the Alexandria database"}, "values": {"anisotropy_constant_MJ_per_m3": 0.084, "anisotropy_energy_meV_per_magnetic_atom": 0.091, "easy_axis": "a", "hard_axis": "b", "direction_is_clear_of_the_k_point_error": true, "orbital_moments_μB": {"spins along a": {"Zr1": -0.004, "Zr2": -0.009, "Zr3": -0.006, "Fe1": 0.015, "Fe2": 0.038, "Pt2": 0.01}, "spins along c": {"Zr1": -0.007, "Zr2": -0.003, "Zr3": -0.003, "Fe1": 0.011, "Fe2": 0.027, "Pt2": 0.008}}}, "ground_state": {"method": "r²SCAN", "program": "dft", "energy_above_hull_meV_per_atom": 113, "magnetic_order": "ferrimagnetic", "kind_of_order_is_decided_in_this_method": false}, "notes_on_the_results": {"notes": ["Spin–orbit coupling is added to the collinear state by second variation. In r²SCAN the spin moments within atomic spheres are Zr1 −0.12, Zr2 −0.12, Zr3 −0.15, Fe1 0.51, Fe2 1.39, Pt2 −0.06 μB. The magnetic atoms are taken to be those of Fe2.", "The easiest direction is a. Spins along c cost 0.091 meV per magnetic atom more, and along b, the hardest, 0.168. The barrier between the first two is K = 0.084 MJ/m³, to within about 0.034 from the k-points and how they are summed.", "In meV per magnetic atom, the energy along c less that along a is made of +0.070 from spin–orbit coupling in second variation with smearing, +0.042 from removing the smearing and −0.021 from the dipolar fields between the atoms (without a sample's shape). Half the change in each element's spin–orbit energy is Zr −0.042, Fe +0.128, Pt −0.030. That splits what two elements cause together equally between them, and would add up to the first part if second order were exact. The shares leave out what removing the smearing adds, so they are at best a rough guide to which element causes the anisotropy.", "Orbital moments are means over a site's atoms, projected on orthogonalised (Löwdin) atomic orbitals, in second variation, and positive where parallel to the atom's spin.", "The dipolar part is summed over the spin density of the run without spin–orbit coupling. It leaves out each atom's field on itself, taking an atom to be all the points that lie nearest to it. With touching spheres as the atoms, it would be −0.024 meV per magnetic atom, in place of −0.021.", "In its projected form, r²SCAN sees the spin density only along the direction that is being tested, so a tilt of the spins away from that direction has no exchange field.", "The finest k-mesh has 864 points. The directions' energies are summed on it by tetrahedra, which have no smearing but converge more slowly with the k-mesh. The density, the spin and orbital moments and the elements' shares have a Gaussian smearing of 0.1 eV. The PAW data and the cutoff, of 627 eV, are the defaults of the DFT code.", "The remaining notes are on the crystal's structure and ground state.", "The magnetic order is undecided, since the lowest states are too close to rank with confidence."]}, "run_times": {"this_property": ["r²SCAN single point (18 atoms, 108 k-points, spin-polarised): 61 s on 8 vCPUs (Intel Xeon).", "NumPy and SciPy, dipolar sum over the spin density: 13 s on 8 vCPUs (Intel Xeon).", "r²SCAN single point with force-theorem magnetic anisotropy, continued from the converged state (18 atoms, 108 k-points, 864-point k-mesh for the non-self-consistent bands, spin-polarised): 8.1 min on 8 vCPUs (Intel Xeon).", "Together these used 74 vCPU-minutes."]}}